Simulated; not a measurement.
{"formula": "TlSrF3", "space_group": "R3c", "property": "refractive index and optical absorption", "method": {"name": "r²SCAN by independent particles, moved to HSE06's gap, without excitons, local fields, phonons or spin–orbit coupling", "program": "dft", "known_error": "In our tests on 54 crystals with direct gaps over 1.2 eV, it missed the refractive index measured below the gap by 3% on average, while Abbe numbers were about a quarter too high, and absorption near the edge was often only half the measured."}, "notes": ["If p, d or f levels of Tl form a band edge, spin–orbit coupling mixes them, which can brighten a weak or forbidden transition, though not one that parity forbids.", "The onsets share the error of HSE06's gap. In our tests on ten halides of Tl or Pb, HSE06 without spin–orbit coupling missed the measured gap by 0.3 eV on average, either way.", "In our tests on five halides of Tl or Pb, HSE06's gap with the coupling was 0.4 to 1.0 eV narrower than the measured one.", "Coordinates of k are in the reciprocal axes of the conventional cell.", "The remaining notes are on the crystal's structure and ground state.", "Without spin–orbit coupling, the gap in r²SCAN of a halide of Tl or Pb is typically about 10% too narrow.", "With spin–orbit coupling a gap in r²SCAN is usually too narrow, so it needn't be nearer the real one than the gap without."], "caution": "Some of these results are doubtful; see the notes after them.", "structure": {"cell": {"a": 6.616, "c": 15.908}, "sites": [["Tl", "6a", 0, 0, 0], ["Sr", "6a", 0, 0, 0.2309], ["F", "18b", 0.1044, 0.3671, 0.2951]], "relaxed_in": "r²SCAN", "starting_structure": "a calculated one from the Alexandria database"}, "values": {"refractive_index_at_long_wavelengths": 1.66, "electronic_permittivity": 2.75, "refractive_index_at_589_nm": 1.69, "refractive_index_at_589_nm_by_polarisation": {"across c": 1.68, "along c": 1.69}, "birefringence_at_long_wavelengths": 0.01, "birefringence_at_589_nm": 0.012, "abbe_number": 34, "onset_of_direct_absorption_at_1_per_μm_eV": 5.64, "onset_above_band_gap_eV": 0.14, "onset_of_direct_absorption_at_10_per_μm_eV": 5.74, "direct_absorption_at_589_nm_per_μm": 0, "efficiency_of_an_ideal_solar_cell_0.5_μm_thick_by_direct_absorption_percent": 0.0}, "ground_state": {"method": "r²SCAN", "program": "dft", "energy_above_hull_meV_per_atom": 89, "magnetic_order": "none"}, "notes_on_the_results": {"notes": ["Every transition is moved up by 0.71 eV, which makes the least direct gap 5.50 eV, as in HSE06. That is also its band gap.", "The transition across r²SCAN's least direct gap, at the zone-boundary point k = (0, 0.5, 1), is weak: its Kane energy 2|p|²/m is 0.04 eV, as a mean over polarisations (0.05 across c and 0.00 along c). The first transition at that point whose mean Kane energy is 1 eV or more lies 0.16 eV higher.", "Up to 12 eV, the mean ε₂, smoothed by 0.1 eV, has peaks of 3.7 at 6.6 eV, 3.5 at 8.3 eV and 1.6 at 9.8 eV.", "Spin–orbit coupling, which is left out, narrows the least direct gap by 0.18 eV, and may move the onsets by as much."]}, "run_times": {"this_property": ["HSE06 single point with band energies (10 atoms, 3×3×3 k-mesh, bands at 3 k-points): 7 s on 16 vCPUs (AMD EPYC).", "r²SCAN single point with independent-particle optics (10 atoms, 108 k-points, 94 bands, k·p interpolation between the k-points): 75 s on 4 vCPUs (Intel Xeon).", "r²SCAN single point with independent-particle optics (10 atoms, 108 k-points, 1 k-point for the optics, 34 empty bands): 23 s on 4 vCPUs (Intel Xeon).", "Together these used 8.4 vCPU-minutes."]}}